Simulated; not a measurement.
{"formula": "CaSnO3", "space_group": "Imma", "property": "Bader charges", "method": {"name": "r²SCAN, with Bader's analysis of the density", "program": "our DFT code", "known_error": "In our tests on over 100 crystals, our DFT code's and VASP's mean charges of an element differed by 0.01 e in the median, and by about 0.3 e at most, in perchlorates, where our DFT code's match a calculation with all the electrons."}, "notes": ["A Bader charge is not an oxidation state: in a salt it's usually smaller, and in an alloy it also counts how the atoms share the space.", "Our own script averages the atoms' charges, and gives any maximum of the density on a bond between two like atoms of a non-metal or metalloid to those atoms.", "The values leave out spin–orbit coupling.", "The remaining notes are on the crystal's structure and ground state.", "The gap in r²SCAN is typically 20 to 30% too narrow, by our tests."], "values": {"mean_charges_e": {"Ca": 1.61, "Sn": 2.59, "O": -1.4}, "mean_basin_volumes_Å3": {"Ca": 12.0, "Sn": 9.6, "O": 13.7}}, "structure": {"cell": {"a": 5.64, "b": 7.916, "c": 5.608}, "sites": [["Ca", "4e", 0, 0.25, 0.4782], ["Sn", "4a", 0, 0, 0], ["O", "4e", 0, 0.25, 0.8907], ["O", "8g", 0.25, 0.0618, 0.25]], "relaxed_in": "r²SCAN", "starting_structure": "a calculated one from the Open Quantum Materials Database"}, "ground_state": {"method": "r²SCAN", "program": "our DFT code", "energy_above_hull_meV_per_atom": 30, "magnetic_order": "none"}, "notes_on_the_results": {"notes": ["The remaining notes are on the crystal's structure and ground state.", "The crystal lies 30 meV per atom above another structure of this formula, a measured one (COD 9015404) in space group Pnma."]}, "run_times": {"this_property": ["Our DFT code, r²SCAN single point with Bader charges (10 atoms, 300 k-points): 13 s on 4 vCPUs (AMD EPYC)."]}}